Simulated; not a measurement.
{"formula": "Zr2CoN", "space_group": "Cmcm", "property": "magnetic ground state among collinear orders", "method": {"name": "r²SCAN", "program": "dft", "known_error": "On metals of V to Ni other than oxides and halides in our tests, it told rightly whether a magnet has a net moment or is an antiferromagnet in 82 of 96, made strong magnets' net moments 14% too large on average, and gave moments to 13 of 22 that have no magnetic order. Its competing phases and elements may have used any of our builds. Put on one zero, their energies agreed within 0.13 meV per atom in nine of ten, but about one magnetic run in fifty ended in another state."}, "notes": ["The moments are spins alone, and a site's is that within a sphere whose radius is about 0.4 of its atom's shortest bond.", "Plain r²SCAN's moments in the antiferromagnetic metals that we tested were about right where the measured ones are large, but 1 to 2 μB too high where those are about 2 μB or less. Plain r²SCAN also gives moments, small or large, to many metals that have no magnetic order."], "caution": "Some of these results are doubtful; see the notes after them.", "values": {"magnetic_order": "antiferromagnetic", "kind_of_order_is_decided_in_this_method": true, "net_moment_μB_per_formula_unit": 0.0, "site_moments_μB": {"Co": [1.11, -1.11]}, "list_of_orders": [{"order": "the ground state's order (spins opposed in none of the Co–Co pairs at 2.33 Å, all at 3.34 Å, none at 3.37 Å and half at 8.97 Å)", "energy_meV_per_magnetic_atom": -8.7}, {"order": "spins opposed in none of the Co–Co pairs at 2.33 Å, none at 3.34 Å, none at 3.37 Å and all at 8.97 Å", "energy_meV_per_magnetic_atom": -1.8}, {"order": "parallel spins", "energy_meV_per_magnetic_atom": 0}, {"order": "spins opposed in half of the Co–Co pairs at 2.33 Å, none at 3.34 Å, all at 3.37 Å and half at 8.97 Å", "energy_meV_per_magnetic_atom": 50}]}, "structure": {"cell": {"a": 3.381, "b": 20.344, "c": 3.349}, "sites": [["Zr", "4c", 0, 0.0845, 0.25], ["Zr", "4c", 0, 0.3035, 0.25], ["Co", "4c", 0, 0.4605, 0.25], ["N", "4c", 0, 0.1947, 0.25]], "relaxed_in": "r²SCAN", "starting_structure": "a calculated one from the Alexandria database"}, "ground_state": {"method": "r²SCAN", "program": "dft", "energy_above_hull_meV_per_atom": 86}, "notes_on_the_results": {"notes": ["By their coarse meshes of k-points, the list's energies can be several meV off.", "Spins are parallel out to 3.35 Å, and opposed in all of the Co–Co pairs at 3.38 Å and in all at 4.10 Å. The spins form alternating (110) layers, 3.3 Å apart.", "This is the lowest state found from nine collinear starts. The list's distances and energies, per Co, are from rougher runs with fewer k-points, on the structure relaxed from parallel spins. With the two compared states relaxed and with the full k-points, this state lies 15.7 meV per Co below parallel spins. The list leaves out further states, from +66 up."]}}